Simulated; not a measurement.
{"formula": "Rb3PaS8", "space_group": "I-42m", "property": "band gap under pressure", "method": {"name": "r²SCAN+rVV10, from cells of slightly less and more volume with the shape and atoms relaxed, at 0 K", "program": "dft", "known_error": "In our tests of r²SCAN on nine mostly stiff crystals without moments, the gap's dE/d ln V was on average 1.0 eV from the measured one and its dE/dP 7 meV per GPa, though a soft crystal's error per GPa can be many times that."}, "notes": ["The slopes leave out spin–orbit coupling, which can change them.", "The remaining notes are on the crystal's structure and ground state.", "Few compounds of Pa have been made, so a missing competing phase is likelier than usual.", "The gap in r²SCAN+rVV10 is typically 20 to 30% too narrow, by our tests.", "With spin–orbit coupling a gap in r²SCAN+rVV10 is usually too narrow, so it needn't be nearer the real one than the gap without."], "caution": "Some of these results are doubtful; see the notes after them.", "values": {"gap_slope_with_pressure_meV_per_GPa": -6.2, "gap_slope_with_log_volume_eV": 0.13, "least_direct_gap_slope_with_log_volume_eV": 0.18, "hydrostatic_bulk_modulus_GPa": 21.6}, "structure": {"cell": {"a": 8.537, "c": 9.566}, "sites": [["Rb", "2a", 0, 0, 0], ["Rb", "4d", 0, 0.5, 0.25], ["Pa", "2b", 0, 0, 0.5], ["S", "8i", 0.1432, 0.1432, 0.2851], ["S", "8i", 0.2244, 0.2244, 0.4782]], "relaxed_in": "r²SCAN+rVV10", "starting_structure": "a guess, made by putting other elements into another crystal's structure, and relaxing or resizing it with learned potentials"}, "ground_state": {"method": "r²SCAN+rVV10", "program": "dft", "energy_above_hull_meV_per_atom": 0, "band_gap_eV": 1.79, "band_gap_with_spin_orbit_eV": 1.59, "magnetic_order": "none"}, "notes_on_the_results": {"notes": ["With 2% less and more volume (steps of 0.02 in ln V), and the shape and atoms relaxed, the pressure changes by +0.46 and −0.41 GPa, which is a bulk modulus of 21.6 GPa. Each 1% of volume changes a by 0.28% and c by 0.44%.", "The r²SCAN+rVV10 gap changes by −4 meV when squeezed and by +1 meV when stretched, so dE/d ln V is 0.13 eV and dE/dP is −6.2 meV per GPa. The two sides differ, so that slope is rough.", "The least direct gap changes by −3 meV when squeezed and by +4 meV when stretched, so its dE/d ln V is 0.18 eV and its dE/dP is −8.3 meV per GPa.", "Its elastic constants didn't settle whether the structure is mechanically stable, and these results are for it with its symmetry kept.", "A slope of under 1 eV in the volume is within the method's error, so even its sign is unsure."]}, "run_times": {"this_property": ["r²SCAN+rVV10 relaxation in a fixed cell, 5 runs (12 atoms, 5×5×5 k-mesh): from 6 s (3 steps) to 24 s (1 step) on 16 vCPUs, summing to 73 s.", "r²SCAN+rVV10 single point with band energies, 3 runs (12 atoms, 3×3×3 k-mesh): from 19 s (bands at 32 k-points) to 31 s (bands at 33 k-points) on 4 vCPUs (Intel Xeon), summing to 79 s.", "Together these used 25 vCPU-minutes."]}}